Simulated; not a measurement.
{"formula": "Ba2HfO4", "space_group": "I4/mmm", "property": "point defect", "of": {"defect": "interstitial H"}, "method": {"name": "DD-RSH-CAM supercell at one k-point, with the atoms held where r²SCAN left them after a search in PBEsol, and corrected for its size", "program": "VASP 6.6.1, with our DFT code for the band gap and the permittivities, and pydefect 0.10.1 for the correction", "known_error": "Hydrogen's levels were 0.13 eV from measured ones on average in eight semiconductors, though in wide gaps it came out deep where a shallow state is also seen."}, "notes": ["Charges from +1 to −1 were calculated, in a supercell of 63 atoms whose images lie 11.1 Å apart. There, at one mean-value k-point, away from Γ, VASP relaxed twelve defect structures with PBEsol, and then, with r²SCAN, the best at each charge that the defect held. A relaxation stops, often at its first step in the second functional, once it is predicted to gain under 4 meV more in the first or 8 meV in the second, and that gain is counted. One that runs out of steps may have up to 50 meV left. The size correction (after Kumagai and Oba) uses a static permittivity of 19 to 34 by axis.", "VASP then ran DD-RSH-CAM on four of the defect's structures and on the perfect cell, with the atoms held. Those are the states that were stable in r²SCAN or might become so, and the hybrid hasn't tested any other charge. The valence-band top is the perfect cell's highest level, moved by r²SCAN's step from its k-point to the true top, and the gap of 6.1 eV is DD-RSH-CAM's by our DFT code. These values leave out spin–orbit coupling, which hardly changes the ground state's gap. DD-RSH-CAM's share of exact exchange falls from 100% at short range to 25% at long range, which is the inverse of the crystal's electronic permittivity, and is half way between at 0.3 Å. Where a band edge is made of d levels whose shell isn't full, DD-RSH-CAM's gap can be far too wide: by 1 to 3 eV in the monoxides from MnO to NiO (Liu et al., 2020, J. Phys.: Condens. Matter 32, 015502). In our tests it is 0.7 eV too wide in TiO₂, whose shell is empty, and in LiCoO₂, whose cobalt has no moment, it is 6.5 eV where HSE06 gives 4.2.", "Only its likeliest places were calculated, so a lower one may have been missed. Only the nearest neighbours are listed, so longer bonds may be left out.", "The remaining notes are on the crystal's structure and ground state.", "The gap in r²SCAN is typically 20 to 30% too narrow, by our tests."], "values": {"host_band_gap_eV": 6.09, "stable_charges": [1, -1], "transition_levels": [{"charges": "+1/-1", "above_valence_band_eV": 4.27, "below_conduction_band_eV": 1.82}]}, "structure": {"cell": {"a": 4.166, "c": 13.482}, "sites": [["Ba", "4e", 0, 0, 0.3524], ["Hf", "2a", 0, 0, 0], ["O", "4c", 0, 0.5, 0], ["O", "4e", 0, 0, 0.1561]], "relaxed_in": "r²SCAN", "starting_structure": "a calculated one from the Materials Project"}, "ground_state": {"method": "r²SCAN", "program": "our DFT code", "energy_above_hull_meV_per_atom": 0, "magnetic_order": "none"}, "notes_on_the_results": {"notes": ["As the Fermi level rises through the gap, the defect's charge goes from +1 to −1. (+1/−1) lies 4.27 eV above the valence-band top and 1.82 eV below the conduction-band bottom. It takes more than one electron at once (negative U), and there the charge 0 lies 1.08 eV higher.", "Counting from the valence-band top, the study from r²SCAN's energies, in HSE06's gap of 4.9 eV, has (+1/−1) at 3.23 eV. That puts (+1/−1) 1.62 eV below HSE06's conduction-band bottom.", "At a charge of +1, it has 1 O at 0.96 Å. At a charge of −1, it has 4 Ba at 2.46 Å and 4 O at 2.71 Å."]}, "run_times": {"this_property": ["Our DFT code, r²SCAN DFPT permittivity and Born charges with their ground state (7 atoms, 72 k-points, further k-points of its own for the field's response): 18 s on 4 vCPUs (AMD EPYC).", "Our DFT code, RPA@r²SCAN dielectric matrix at one q-point with its ground state (7 atoms, 9 k-points, 1,050 empty bands, 150 eV screening cutoff): 12 s on 16 vCPUs (AMD EPYC).", "Our DFT code, DD-RSH-CAM single point (7 atoms, 75 k-points): 19 s on 16 vCPUs (AMD EPYC).", "Our DFT code, DD-RSH-CAM's screened stand-in single point with band energies (7 atoms, 75 k-points, bands at 6 k-points): 48 s on 16 vCPUs (AMD EPYC).", "Our DFT code, r²SCAN single point (7 atoms, 72 k-points): 5 s on 4 vCPUs (AMD EPYC).", "Our DFT code, HSE06 single point with band energies (7 atoms, 75 k-points, bands at 6 k-points): 46 s on 16 vCPUs (AMD EPYC).", "Our DFT code, r²SCAN single point with band energies (7 atoms, 147 k-points, bands at 4 k-points): 6 s on 4 vCPUs (AMD EPYC).", "Our DFT code, r²SCAN DFPT Γ-point phonons, permittivity and Born charges with their ground state (7 atoms, 72 k-points, further k-points of its own for the field's response): 35 s on 4 vCPUs (AMD EPYC).", "pydefect, finite-size charge corrections, 20 runs: 2 to 3 s each on 4 vCPUs, summing to 46 s.", "Its runs, timed or not, include those on the perfect crystal, and the semilocal search for the defect's structures."]}}